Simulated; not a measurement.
{"formula": "InSe", "space_group": "C2/m", "property": "point defect", "of": {"defect": "F on Se's site"}, "method": {"name": "r²SCAN+rVV10 supercell at one k-point, searched from several starting structures in PBEsol, corrected for its size, and set against HSE06's band edges", "program": "VASP 6.6.1, with our DFT code for the band edges and the permittivity, and pydefect 0.10.1 for the correction", "known_error": "Twenty donors' levels were 0.15 eV from measured ones on average, but the seven deeper than 0.1 eV were 0.4 off and the worst 1.4; formation energies were 0.5 eV off for Schottky and Frenkel pairs, nearly all in halides, and a like calculation of neutral oxygen vacancies was 0.8 eV off."}, "notes": ["Charges from +1 to −1 were calculated, in a supercell of 48 atoms whose images lie 11.1 Å apart. There, at one mean-value k-point, away from Γ, VASP relaxed nine defect structures with PBEsol, and then, with r²SCAN+rVV10, the best at each charge that the defect held. A relaxation stops, often at its first step in the second functional, once it is predicted to gain under 4 meV more in the first or 8 meV in the second, and that gain is counted. One that runs out of steps may have up to 50 meV left. The size correction (after Kumagai and Oba) uses a static permittivity of 11 to 20 by axis.", "Only the nearest neighbours are listed, so longer bonds may be left out.", "The remaining notes are on the crystal's structure and ground state.", "The gap in r²SCAN+rVV10 is typically 20 to 30% too narrow, by our tests."], "caution": "The crystal's structure or ground state is in some doubt; see the notes after the results.", "structure": {"cell": {"a": 11.752, "b": 4.106, "c": 4.711, "beta": 110.35}, "sites": [["In", "4i", 0.1131, 0, 0.4644], ["Se", "4i", 0.3424, 0, 0.8506]], "relaxed_in": "r²SCAN+rVV10", "starting_structure": "a calculated one from the Materials Project"}, "values": {"host_band_gap_eV": 1.58, "stable_charges": [1, -1], "transition_levels": [{"charges": "+1/-1", "above_valence_band_eV": 1.19, "below_conduction_band_eV": 0.39}], "formation_energy_with_fermi_level_at_valence_band_top_eV": {"+1": -0.15, "-1": 2.23}, "formation_energy_with_fermi_level_in_mid_gap_eV": 0.64, "growth_for_these_energies": {"favours_the_defect": "most", "chemical_potentials_from_elements_at_0_K_eV": {"F": -3.77, "Se": -1.26}, "in_equilibrium_with": ["solid In₄Se₃ from the Materials Project", "solid InF₂ from Alexandria"]}}, "ground_state": {"method": "r²SCAN+rVV10", "program": "our DFT code", "energy_above_hull_meV_per_atom": 14, "magnetic_order": "none"}, "notes_on_the_results": {"notes": ["Aligned by the mean electrostatic potential, HSE06's valence-band top lies 0.17 eV below r²SCAN+rVV10's, and its conduction-band bottom 0.15 eV above r²SCAN+rVV10's, whose gap is 1.26 eV with the supercell's settings. Unless it is said below, a deep level stays put while those edges move, so its depth changes by that edge's shift.", "The level (+1/−1) takes more than one electron at once (negative U), and there the charge 0 lies 0.37 eV higher by a hydrogen-like estimate.", "At a charge of +1, it has 3 In at 2.33 to 2.37 Å, where Se had 3 In at 2.68 Å, and lies 0.9 Å off the site. At a charge of −1, it has 3 In at 2.16 to 2.76 Å, where Se had 3 In at 2.68 Å, and lies 0.9 Å off the site.", "F₂ is taken as no richer than at 1000 K and 1 bar, and all else is at 0 K. With the Fermi level less than 0.15 eV above the valence-band top its energy is below zero, so it would form until it had pushed the Fermi level back.", "The remaining notes are on the crystal's structure and ground state.", "The crystal lies 14 meV per atom above another structure of this formula, one from the Materials Project in space group R3m."]}, "run_times": {"this_property": ["Our DFT code, r²SCAN single point, 2 runs (4 atoms): 6 s (100 k-points) and 10 s (360 k-points) on 4 vCPUs (AMD EPYC).", "Our DFT code, r²SCAN single point with band energies, 5 runs (4 atoms): from 6 s (100 k-points, bands at 11 k-points) to 10 s (100 k-points, bands at 156 k-points) on 4 vCPUs (AMD EPYC), summing to 38 s.", "Our DFT code, HSE06 single point with band energies (4 atoms, 147 k-points, bands at 8 k-points): 80 s on 16 vCPUs (AMD EPYC).", "Our DFT code, r²SCAN DFPT Γ-point phonons, permittivity and Born charges with their ground state (4 atoms, 147 k-points, 784-point k-mesh for the density and further k-points of its own for the field's response): 34 s on 16 vCPUs (AMD EPYC).", "pydefect, finite-size charge corrections, 8 runs: 2 s each on 4 vCPUs (AMD EPYC), summing to 16 s.", "Its runs, timed or not, include those on the perfect crystal, and any on an element, but not those behind its hull of competing phases."]}}